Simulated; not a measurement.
{"property": "charge levels of a point defect", "host": "zinc-blende ZnSe", "formula": "ZnSe", "space_group": "F-43m", "defect": "In on a site of Zn", "symbol": "In_Zn", "method": "The defects' values and the gaps are calculated by DFT, and not measured. The main ones are the hybrid HSE06's, with r²SCAN's beside them where those were obtained. The program is the DFT code, a plane-wave PAW code, at 420 eV, with one mean-value k-point in each supercell. In every functional the cell is held at r²SCAN's lattice, and the host's sites and the distances between them are r²SCAN's. At each charge r²SCAN relaxed many starts in the small cell (sites, bonds made or broken, spins and random moves), and the best of those in the main cell. HSE06 then relaxed the best few at the charges that might be stable, with further starts where a carrier might settle on one atom. Charged cells have Kumagai and Oba's correction (Phys. Rev. B 89, 195205), by our own code, with the static permittivity. Band edges are the perfect crystal's in the same functional, a hybrid's from a coarse mesh plus r²SCAN's change to a fine one, and they aren't shifted to the measured gap. As a check of the size, r²SCAN's lowest structures were relaxed again in the large cell. There is no spin–orbit coupling, dispersion term or vibrational energy. Each run's spin is collinear and fixed. Open shells with no net spin were tried only on dangling bonds in a covalent crystal, or where some moments had turned over by themselves. Holes on separate anions were mostly tried only with parallel spins, so their net spin is undecided.", "known_error": "Against 60 measured levels of pairs, most of them in Si and none a deep one in an oxide, this method's HSE06 missed by 0.09 eV on average and by at most 0.42, so close levels or spins may be in the wrong order, and 14 of the 60 came out metastable or at or beyond a band's edge. Against 18 measured binding energies HSE06 missed by 0.21 eV on average and by at most 0.74, nearly always binding too strongly. Other functionals' values weren't checked against measurements. Levels in wide-gap oxides and nitrides are probably less sure, since they move with the share of exact exchange. The large cell moved about 95% of r²SCAN's levels and bindings by 0.09 eV or less, though it tends to move a layered host's further. Searching 61 defects again, with three times the random moves, found a lower state in HSE06 for 5 of them, by 0.2 to 0.5 eV, and at 7 of 183 stable charges.", "definitions": "Each charge has the lowest sites, shape and spin that were found for it, so a level may join states on unlike sites. Levels are thermodynamic. Stable charges, structures and unlabelled values are HSE06's. A level at or just beyond an edge is of a localised state, and may lie inside the real gap, above all where HSE06's is too narrow. Another functional's values are for the same charges, from its own valence band, and may lie outside its own gap. They're left out where no such state was obtained in it, or its lowest isn't counted. A state isn't counted if a carrier has over 30% of its weight spread on the far half of the atoms, so shallow, hydrogen-like levels are missing, and such a donor or acceptor shows as charged across the gap. Nor is one in which the host breaks down at an extreme charge, by joining its anions with more holes than the parts bring or by further atoms leaving their sites, though most that have a milder charge's shape do count, as do most pairs with v_O at +2. Such states weren't searched in full. A state's energy is its cell's less the perfect cell's, with its electrons exchanged at the valence band's top and no reservoir for its atoms. Its nearest atoms are in Å from its middle. An atom's moment is the spin in its share of the cell, which can be a neighbour's dangling bond's. A small v is a vacancy.", "notes_with_values_in_HSE06_unless_they_name_another_method": [], "band_gap_eV": {"HSE06": 2.42, "r2SCAN": 1.87}, "stable_charges_in_HSE06": [1], "charge_transition_levels": [], "states": [{"method": "HSE06", "charge": 1, "stable_for_fermi_levels_eV": [0.0, 2.42], "net_spin_μB": 0, "structure": "One In lies on a 4-fold site of Zn, with 4 Se at 2.58 Å.", "energy_eV": {"HSE06": -2283.417}, "of_which_Kumagai_Oba_correction_eV": 0.155, "nearest_atoms": ["In 0.00 0.00 0.00", "Se -1.49 -1.49 1.49", "Se 1.49 1.49 1.49", "Se -1.49 1.49 -1.49", "Se 1.49 -1.49 -1.49"]}, {"method": "HSE06", "charge": 0, "stable_for_fermi_levels_eV": null, "net_spin_μB": 1, "structure": "One In lies on a 4-fold site of Zn, with 4 Se at 2.70 Å. Its largest moments, in μB, are 0.28 on In, 0.11 on Se, 0.11 on Se, 0.11 on Se and 0.10 on Se.", "energy_eV": {"HSE06": -2280.782}, "of_which_Kumagai_Oba_correction_eV": 0}, {"method": "HSE06", "charge": -1, "stable_for_fermi_levels_eV": null, "net_spin_μB": 0, "structure": "One In lies between the sites, with 4 Se at 2.76 to 3.43 Å and 3 Zn at 3.10 Å. A 4-fold site of Zn is empty, 1.24 Å from the In.", "energy_eV": {"HSE06": -2278.113}, "of_which_Kumagai_Oba_correction_eV": 0.096}], "search": {"charges_tried": [-1, 0, 1, 2, 3], "r2SCAN_relaxations_in_the_small_cell": 194, "r2SCAN_relaxations_in_the_main_cell": 10, "HSE06_relaxations": 5}, "host_crystal": {"lattice": "relaxed in r²SCAN", "primitive_cell_Å": ["2.8330 -2.8330 0.0000", "-2.8330 0.0000 -2.8330", "2.8330 2.8330 0.0000"], "atoms_Å": ["Zn 0.0000 0.0000 0.0000", "Se 1.4165 -1.4165 -1.4165"], "static_permittivity_in_r2SCAN_xx_yy_zz": [9.5, 9.5, 9.5], "supercells": {"small": {"atoms": 64, "nearest_image_Å": 11.3}, "main": {"atoms": 216, "nearest_image_Å": 17.0, "matrix": [[-3, 0, 3], [-3, 0, -3], [-3, -6, -3]], "k_point": [0.23, -0.23, -0.25]}, "large": {"atoms": 440, "nearest_image_Å": 23.7}}}, "run_times": ["search of many r²SCAN relaxations, four at a time, in the small cell, 5 runs (64 atoms): 508 to 2,288 s each on 16 vCPUs (AMD EPYC).", "r²SCAN relaxation, in the main cell: 73 s on 32 vCPUs (AMD EPYC).", "r²SCAN relaxation, in the main cell, 10 runs: 6 to 18 s each on one H100.", "HSE06 band edges, in the primitive cell (2 atoms): 11 s on 32 vCPUs (AMD EPYC).", "r²SCAN band edges, in the primitive cell, 2 runs (2 atoms): 5 to 31 s each on 32 vCPUs (AMD EPYC).", "HSE06 relaxation, in the main cell, 6 runs: 16 to 59 s each on one H100.", "r²SCAN relaxation, in the large cell, 4 runs: 13 to 38 s each on one H100."]}